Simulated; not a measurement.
{"formula": "Sr2NiAuAs2", "space_group": "P-6m2", "property": "orbital make-up of the electronic states", "method": {"name": "r²SCAN, with Löwdin's projections of the states", "program": "our DFT code", "known_error": "In our tests on 61 crystals, our DFT code and VASP agreed within 0.05 eV on a centre and 1 point on a share nine times in ten, but another choice of orbitals often changes a share by 10 to 60% of itself, and typically moves a centre by 0.1 eV, or by 0.3 for an early metal's d and 0.7 for a metal's p."}, "notes": ["Our DFT code projects the states on free atoms' orbitals, made orthogonal by Löwdin's method, and our own script averages over energy, so counts and shares are approximate.", "A shell's centre is the mean energy of the middle 80% of its filled states, over all its element's atoms, and its marks are the means around their 10% and 90% points. Its count includes its share of the bonds, so a formally empty shell has one too.", "Energies are from the Fermi level, and states are counted down to −12 eV, or −17 for As 4s and As 4p. A shell may have gaps between its marks, so its centre is a mean and needn't be a level. Weight in a distant band can pull a mark far out, and the centre too.", "Densities of states are of both spins, and are converged to about 5%, except beside narrow peaks and in dips. Those at the Fermi level are averaged over about 0.1 eV, so beside a steep edge they take in its tail.", "The rest of the states lies in shells that aren't named, such as most elements' outer s, or in no orbital, as between the atoms. Most metals' empty p shells aren't projected on, so their neighbours' counts and shares take in part of that weight.", "The empty d shell of Sr is projected on for the shares, and not for the counts.", "The d shell of Sr is wide enough to take in part of the neighbours' states, so its weight at the Fermi level can be too high.", "These states are calculated without spin–orbit coupling, which would split Au 5d."], "structure": {"cell": {"a": 4.282, "c": 8.834}, "sites": [["Sr", "2g", 0, 0, 0.2377], ["Ni", "1c", "1/3", "2/3", 0], ["Au", "1f", "2/3", "1/3", 0.5], ["As", "1d", "1/3", "2/3", 0.5], ["As", "1e", "2/3", "1/3", 0]], "relaxed_in": "r²SCAN", "starting_structure": "a calculated one from the Open Quantum Materials Database"}, "values": {"filled_shells": {"Ni 3d": {"electrons_per_atom": 9.1, "centre_eV": -1.01, "lower_mark_eV": -2.4, "upper_mark_eV": -0.3}, "Au 5d": {"electrons_per_atom": 9.7, "centre_eV": -5.12, "lower_mark_eV": -6.3, "upper_mark_eV": -3.4}, "As 4s": {"electrons_per_atom": 1.7, "centre_eV": -11.04, "lower_mark_eV": -11.9, "upper_mark_eV": -6.9}, "As 4p": {"electrons_per_atom": 4.4, "centre_eV": -2.78, "lower_mark_eV": -5.8, "upper_mark_eV": -0.7}}, "states_at_the_fermi_level_per_eV_per_atom": 0.39, "mean_states_per_eV_per_atom_in_ranges_from_the_fermi_level": {"−1.5 to 0 eV": 1.22, "−0.3 to 0 eV": 0.87, "0 to 0.3 eV": 0.24, "0 to 1.5 eV": 0.24}, "shares_at_the_fermi_level_percent": {"Ni 3d": 54, "As 4p": 26, "Sr 4d": 11, "Au 5d": 3, "As 4s": 1, "the rest": 5}, "states_at_the_fermi_level_per_eV_per_atom_of_its_element": {"Sr 4d": 0.13, "Ni 3d": 1.27, "Au 5d": 0.06, "As 4s": 0.012, "As 4p": 0.31}}, "ground_state": {"method": "r²SCAN", "program": "our DFT code", "energy_above_hull_meV_per_atom": 49, "magnetic_order": "none"}, "notes_on_the_results": {"notes": ["Within 1.5 eV of the Fermi level the density of states, per eV and atom and averaged over about 0.1 eV, is highest (2.63) at −1.00 eV. It stays above half of that from −1.18 to −0.68 eV. Within 1.5 eV of the Fermi level it is lowest (0.12) at +0.80 eV."]}, "run_times": {"this_property": ["Our DFT code, r²SCAN single point with density of states, 2 runs (6 atoms, 400 k-points, 2,592-point k-mesh for the density of states): 54 to 55 s each on 4 vCPUs (AMD EPYC).", "Of these, the runs added for the analysis of the shells (methods run: r²SCAN) used 3.7 vCPU-minutes.", "Of these, the runs added for the analysis of the Fermi level (methods run: r²SCAN) used 3.6 vCPU-minutes.", "A calculation may also rest on runs that weren't added for it."]}}